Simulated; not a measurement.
{"formula": "Cs6PbI8", "space_group": "R-3", "property": "electric field gradients and quadrupole couplings", "method": {"name": "r²SCAN+rVV10", "program": "dft", "known_error": "In our tests on 74 crystals, 83 quadrupole couplings of various elements lay typically 10% from the measured ones, and within 25% four times in five, though small ones can be far off."}, "notes": ["The gradients are for atoms at rest. Vzz is the tensor's principal value of largest size. A coupling is the size of eQVzz/h, for the isotope's tabulated quadrupole moment Q (Stone, IAEA, INDC(NDS)-0833, 2021). A site's number counts its element's sites in the structure's order.", "Spin–orbit coupling is left out, which can move the gradients at and beside Pb and I. In our tests it moved some heavy elements' by next to nothing, and Bi's in Bi₂Se₃ by over half.", "We haven't compared a gradient at Pb with measurement, so the known error doesn't cover it.", "The remaining notes are on the crystal's structure and ground state.", "Without spin–orbit coupling, the gap in r²SCAN+rVV10 of a halide of Tl or Pb is typically about 10% too narrow.", "With spin–orbit coupling a gap in r²SCAN+rVV10 is usually too narrow, so it needn't be nearer the real one than the gap without."], "structure": {"cell": {"a": 11.043, "c": 22.083}, "sites": [["Cs", "18f", 0.0164, 0.4059, 0.9201], ["Pb", "3a", 0, 0, 0], ["I", "6c", 0, 0, 0.3443], ["I", "18f", 0.0078, 0.2467, 0.0832]], "relaxed_in": "r²SCAN+rVV10", "starting_structure": "a calculated one from the Alexandria database"}, "values": {"sites": {"Cs": {"Vzz_1e21_V_per_m2": 2.6, "asymmetry": 0.77, "isotope": "133Cs", "quadrupole_coupling_size_MHz": 0.215, "highest_NQR_line_MHz": 0.043}, "Pb": {"Vzz_1e21_V_per_m2": 1.51, "asymmetry": 0.0}, "I1": {"Vzz_1e21_V_per_m2": 2.0, "asymmetry": 0.0, "Vzz_axis": "along c", "isotope": "127I", "quadrupole_coupling_size_MHz": 33.3, "highest_NQR_line_MHz": 9.99}, "I2": {"Vzz_1e21_V_per_m2": 19.1, "asymmetry": 0.16, "Vzz_axis": "towards a neighbouring Pb", "isotope": "127I", "quadrupole_coupling_size_MHz": 318, "highest_NQR_line_MHz": 95.0}}}, "ground_state": {"method": "r²SCAN+rVV10", "program": "dft", "energy_above_hull_meV_per_atom": 35, "magnetic_order": "none"}, "notes_on_the_results": {"notes": ["By Löwdin's projections, I1's p orbital along the axis of Vzz holds 1.82 electrons, and the two across it 1.79 each on average; I2's p orbital along the axis of Vzz holds 1.69 electrons, and the two across it 1.83 each on average. These counts move charge from anions to cations, so they compare only between sites with like neighbours, and to about 0.03 electron. In our tests an imbalance of under 0.2 electron followed the gradient poorly."]}, "run_times": {"this_property": ["r²SCAN+rVV10 single point with electric field gradients (15 atoms, 4×4×4 k-mesh): 19 s on 16 vCPUs (Intel Xeon).", "r²SCAN+rVV10 single point (15 atoms, 4×4×4 k-mesh): 28 s on 16 vCPUs (Intel Xeon).", "Together these used 13 vCPU-minutes."]}}